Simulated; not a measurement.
{"film": "amorphous In–Ga–Zn oxide (In:Ga:Zn = 1:1:2)", "defect": "one H in an oxygen vacancy", "method": "Plane-wave PAW DFT in VASP 6.6.1, with the potentials In_d, Ga_d_GW, Zn, O and H, at 450 eV, in a periodic amorphous cell of about 72 metal atoms, made self-consistent at the one k-point (¼, ¼, ¼). Each run begins with a rough one in PBEsol, which in a charged cell gives a BRMIX warning, as it starts from neutral atoms. Every run is a single point at a structure that r²SCAN relaxed in our DFT code, in a cell that a learned potential had quenched. A defect's structure is a minimum from a search about one site. It needn't be the lowest there, nor its charge the stable one. The cell has one defect for about 100 O, and a uniform background cancels any charge. Its O are matched to the perfect film's by the least movement, which also names any vacant site, and a distance from the defect is from the nearest of that site and its H. r²SCAN and LAK are meta-GGAs, and HSE06 is a screened hybrid. A shift is a core electron's binding energy, as XPS sees it, less its element's mean in the perfect cell. An initial-state shift has no hole, and is that of the depth of r²SCAN's 1s level, for the metals too. A shift with the hole comes from the cost in total energy of taking an electron from one atom's O 1s, In 3d, Ga 2p or Zn 2p shell and out of the cell, while the valence electrons relax, without spin, and the atoms and the other core electrons are held. That cost less the 1s level's depth is set against its mean over eight O, or two atoms of that metal, drawn at random from the perfect cell, and the difference is added to the initial-state shift. A defect's cell is aligned with the perfect one on the levels of the half of the atoms that lie furthest from the defect. The atoms described are any hydroxyl's O, the nearest metal to any H on metal and, where electrons are trapped, the nearby metal or pair of metals whose spheres gain most s electrons in r²SCAN. Beside an H, those must also match the metals that hold the electrons in our DFT code. If that leaves no O or no metal, the most changed one is added, which is that within 4 Å whose 1s level the defect moves most, up or down. In, Ga and Zn count as bonded to O within 2.65, 2.35 and 2.5 Å, and to H within 2.45, 2.2 and 2.25, and H to O within 1.3.", "film's_making": "The film is modelled by 8 cubic, periodic and stoichiometric cells of 162 atoms, with no surface and no hydrogen of their own. A learned potential cooled each from a melt, at 30 K/ps from 1,900 to 700 K, at no pressure. Most compositions were cooled more slowly, but those like this one then tend to crystallise. r²SCAN relaxed the cells to zero pressure, though a cube keeps a shear stress of about 1 GPa, and aged them: it put a vacancy (neutral, and +2) or a proton at each O, or a hydride beside each metal atom, relaxed, undid that and relaxed again, and kept any form that was over 0.04 eV lower with no O–O or metal–metal bond. A wider search can still find lower ones. A sputtered or ALD film isn't made so, and its structure may differ.", "known_errors": "An initial-state shift can have the wrong sign beside a defect: in our first 450 or so defects, r²SCAN's hole added 0.4 to 1.0 eV at a hydroxyl, and took 0.3 to 1.0 eV from a metal with trapped electrons, 0.2 ± 0.1 from a hydride's metal and 0.1 ± 0.2 from an O beside a vacancy. Beside a charged defect that was alone, with no free carriers, the shifts would be roughly 0.2 eV higher for each positive charge and lower for each negative one, which can be 100% of them, and that isn't added. The few drawn atoms leave the zero of the shifts with a hole unsure by about 0.04 eV, or 8% of a shift of 0.5 eV. In five defects' cells, a cutoff of 600 eV or four k-points moved r²SCAN's shifts by at most 0.01 eV, or 2% of their mean size. Between gases, such shifts were within about 5% of those of PySCF with all electrons, though each metal had only two or three gases. No larger cell was tried, and no second code has repeated a film.", "lab_check": "Against hydroxyls' measured O 1s shifts in eight crystalline hydroxides and oxyhydroxides, r²SCAN's were 14% (0.16 eV) off on average, mostly too small, which passes our bar of 25%. LAK's and HSE06's were 12% off. In amorphous InGaZnO₄, ZnGa₂O₄ and ZnAl₂O₄, seven separations of O 1s from a metal's line, less the same in that metal's own oxide, were 92% (0.23 eV) off in r²SCAN, which misses that bar, though the sources themselves scatter by 0.1 to 0.3 eV. The shifts of metal–metal bonds in GaSe and InSe had the right sign and were 33% too small, but are too few for a test. No shift at a vacancy or a hydride was checked.", "series": "XPS shifts: single H atoms in oxygen vacancies in amorphous In–Ga–Zn oxide (In:Ga:Zn = 1:1:2)", "cell": {"name": "cell 1, site 132, from a later search", "atoms_with_no_defect": "In18 Ga18 Zn36 O90", "side_Å": 12.81, "film's_density_g/cm³": 5.67}, "charge": "−1", "hydrogen_is": "H on metal", "metals_about_the_vacant_site_in_the_perfect_film": "Ga2Zn", "atoms_within_4_Å_of_the_defect_or_described_below,_by_their_numbers_in_this_cell,_xyz_in_Å": "the vacant site: 1.43 1.07 1.18; H 161: 0.00 0.00 0.00; Ga 18: 1.73 2.37 0.79; Ga 22: 2.28 -0.05 0.95; Zn 64: -0.52 0.41 1.50; Zn 51: -0.69 1.25 -1.06; O 101: 1.47 -1.70 0.95; O 74: -1.82 1.64 0.61; O 95: -0.10 1.09 3.27; O 77: -0.06 0.24 -2.60; O 151: 3.04 -0.29 2.75; O 123: 0.43 3.05 -0.48; O 84: -1.06 -2.37 -1.00; O 113: 1.59 3.71 2.06; O 102: -2.08 -0.90 1.72; O 158: 2.93 -0.31 -0.90; O 141: 3.30 2.91 -0.11; In 14: 1.99 0.76 4.18; Ga 32: -2.39 -1.92 0.15; In 16: 0.99 -2.94 -0.64; Zn 49: 1.82 -0.23 -2.67; Zn 41: -0.78 -1.67 -2.80; Zn 63: 4.13 1.25 -0.92; In 3: 0.08 3.39 3.47; O 127: 4.98 1.08 0.85; O 133: 1.23 -2.22 -2.67; O 94: -2.39 1.64 -2.29; Zn 68: -1.31 3.53 0.43; In 10: -3.56 0.71 1.26; Zn 40: 1.09 -2.87 2.39; O 111: -3.80 -0.91 -0.52; O 147: 1.62 2.67 4.80", "about_this_form": ["Its H is bonded as at charge +1, and metals nearby trap the two further electrons. Except in Ga-rich films with no In, such forms nearly always lie over their site's form at +1 in HSE06, even with the Fermi level at the conduction edge."], "atoms": [{"line": "O 1s of atom 74", "is": "the most changed O within 4 Å", "neighbours_(and_how_many_O_each_metal_has)": "Zn at 1.96 Å (4 O), Zn at 1.99 Å (3 O), Zn at 2.05 Å (4 O), In at 2.08 Å (6 O)", "from_the_defect_Å": 2.52, "in_the_perfect_film": "Zn at 1.85 Å (3 O), Zn at 2.01 Å (4 O), Zn at 2.02 Å (4 O), In at 2.24 Å (6 O)", "moved_from_there_Å": 0.37, "initial-state_shift_in_r²SCAN_eV": -0.82, "of_which_the_change_from_the_perfect_film_eV": -0.91, "shift_with_the_hole_eV": {"r²SCAN": -0.98, "LAK": -1.02, "HSE06": -1.03}}, {"line": "Zn 2p of atom 64", "is": "the nearest metal to an H on metal", "neighbours": "O at 1.94, 1.99 and 2.04 Å; H at 1.64 Å; nearest metal Zn at 2.70 Å", "from_the_defect_Å": 1.64, "in_the_perfect_film": "O at 1.94, 1.96, 2.01 and 2.02 Å; nearest metal Zn at 2.98 Å", "moved_from_there_Å": 0.28, "initial-state_shift_in_r²SCAN_eV": 0.37, "of_which_the_change_from_the_perfect_film_eV": 0.47, "shift_with_the_hole_eV": {"r²SCAN": -0.18, "LAK": -0.21, "HSE06": -0.23}}, {"line": "Ga 2p of atom 22", "is": "a metal with a share of the trapped electrons", "neighbours": "O at 1.84, 1.98 and 1.98 Å; nearest metal Ga at 2.48 Å", "from_the_defect_Å": 1.42, "in_the_perfect_film": "O at 1.85, 1.88, 1.95, 1.96 and 2.01 Å; nearest metal Zn at 2.80 Å", "moved_from_there_Å": 0.48, "s_electrons_gained_in_r²SCAN": 0.12, "initial-state_shift_in_r²SCAN_eV": 0.27, "of_which_the_change_from_the_perfect_film_eV": 0.48, "shift_with_the_hole_eV": {"r²SCAN": -0.24, "LAK": -0.23, "HSE06": -0.25}}, {"line": "Ga 2p of atom 18", "is": "a metal with a share of the trapped electrons", "neighbours": "O at 1.86, 1.89 and 1.94 Å; nearest metal Ga at 2.48 Å", "from_the_defect_Å": 1.39, "in_the_perfect_film": "O at 1.79, 1.81, 1.86 and 1.87 Å; nearest metal In at 2.81 Å", "moved_from_there_Å": 0.44, "s_electrons_gained_in_r²SCAN": 0.08, "initial-state_shift_in_r²SCAN_eV": -0.13, "of_which_the_change_from_the_perfect_film_eV": 0.16, "shift_with_the_hole_eV": {"r²SCAN": -0.62, "LAK": -0.65, "HSE06": -0.66}}], "other_atoms_within_4_Å": {"columns": "the atom (and its neighbours), its distance from the defect in Å, its initial-state shift in r²SCAN, and the change in that from the perfect film, in eV", "rows": ["Zn 51 (4 O and 1 H, was 3 O) 1.78 -0.05 -0.85", "O 101 (InGaZn) 2.44 -0.38 -0.08", "O 95 (In2Zn2) 2.58 0.11 0.29", "O 77 (InZn3) 2.62 -0.64 -0.29", "O 151 (InGa2) 2.63 0.15 0.23", "O 123 (InGaZn2, was InGaZn) 2.77 -0.12 0.07", "O 84 (InGaZn) 2.78 -0.15 0.04", "O 113 (InGaZn) 2.79 -0.39 -0.04", "O 102 (InGaZn2) 2.84 0.37 -0.24", "O 158 (GaZn3) 2.91 0.24 0.33", "O 141 (InGaZn2) 2.93 -0.23 -0.49", "In 14 (5 O) 3.07 0.15 0.10", "Ga 32 (4 O) 3.07 0.09 0.19", "In 16 (5 O) 3.17 0.12 -0.03", "Zn 49 (4 O) 3.24 -0.30 0.15", "Zn 41 (4 O, was 5 O) 3.35 0.00 0.01", "Zn 63 (4 O) 3.43 -0.18 -0.17", "In 3 (6 O) 3.53 -0.28 -0.01", "O 127 (GaZn2, was Ga2Zn) 3.57 -0.55 -0.32", "O 133 (InZn3) 3.68 0.08 0.07", "O 94 (In2Zn2) 3.69 -0.22 -0.11", "Zn 68 (4 O) 3.76 -0.39 -0.27", "In 10 (6 O) 3.85 -0.14 -0.41", "Zn 40 (4 O) 3.89 -0.19 0.05", "O 111 (In2Ga2) 3.94 0.29 -0.05", "O 147 (In2Zn2) 3.96 -0.15 0.07"]}, "initial-state_shifts_in_r²SCAN_of_the_cell's_89_O": {"mean_change_from_the_perfect_film_of_the_16_within_4_Å_eV": -0.09, "greatest_eV": {"here": 0.75, "at_the_same_sites_in_the_perfect_film": 0.79}, "number_over_+0.8_eV": {"here": 0, "at_the_same_sites_in_the_perfect_film": 0}}, "rough_addition_to_the_shifts_beside_the_defect_if_it_were_alone,_with_no_background_or_free_carriers,_as_a_point_charge_in_the_film's_calculated_static_permittivity_eV": -0.23, "mean_seconds_for_one_hole_on_16_vCPUs,_with_the_last_two_starting_from_r²SCAN's_orbitals": {"the start in PBEsol": 207, "r²SCAN": 379, "LAK": 443, "HSE06": 2508}, "run_times": ["r²SCAN ground state, with core levels and field gradients, in VASP, 2 runs (162 atoms): 515 to 581 s each on 16 vCPUs (AMD EPYC).", "single points with a core hole in r²SCAN, then LAK, then HSE06, in VASP, 4 runs (162 atoms): 2,966 to 3,819 s each on 16 vCPUs (AMD EPYC, Intel Xeon).", "LAK ground state, with core levels and field gradients, in VASP (162 atoms): 596 s on 16 vCPUs (AMD EPYC).", "HSE06 ground state, with core levels and field gradients, in VASP (162 atoms): 3,719 s on 16 vCPUs (AMD EPYC)."]}